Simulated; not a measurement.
{"formula": "La5P4Te", "space_group": "Immm", "property": "plasma frequency and Fermi velocity", "method": {"name": "r²SCAN+rVV10", "program": "The DFT code and BoltzTraP2 26.3.1", "known_error": "In our tests on 28 metals, its plasma frequencies missed the measured ones by 13% in the median and were mostly too high, most of all in the magnets Fe and FeSn, at 1.7 and 2.6 times the measured."}, "notes": ["BoltzTraP2 interpolated the bands from 128 irreducible k-points. The sums over the Fermi surface are at 300 K, without spin–orbit coupling. The plasma frequency is Drude's, unscreened. All electrons are taken to have one mean free path λ, which isn't calculated. Correlations that make electrons heavier are left out."], "values": {"plasma_frequency_eV": 2.78, "rms_fermi_velocity_1e5_m_per_s": 6.11, "resistivity_times_mean_free_path_1e-16_ohm_m2": 40.4, "lowest_plasma_frequency_eV": 2.32, "highest_plasma_frequency_eV": 3.11, "resistivity_times_mean_free_path_along_best_axis_1e-16_ohm_m2": 32.7, "resistivity_times_mean_free_path_along_worst_axis_1e-16_ohm_m2": 56.4}, "structure": {"cell": {"a": 4.307, "b": 6.152, "c": 21.736}, "sites": [["La", "2a", 0, 0, 0], ["La", "4i", 0, 0, 0.1987], ["La", "4i", 0, 0, 0.3883], ["P", "4j", 0.5, 0, 0.0996], ["P", "4j", 0.5, 0, 0.2971], ["Te", "2d", 0.5, 0, 0.5]], "relaxed_in": "r²SCAN+rVV10", "starting_structure": "a calculated one from the Alexandria database"}, "ground_state": {"method": "r²SCAN+rVV10", "program": "dft", "energy_above_hull_meV_per_atom": 20, "magnetic_order": "none"}, "notes_on_the_results": {"notes": ["The plasma frequency is 3.11 eV along b, 2.84 along a and 2.32 along c, with a root mean square of 2.78. On their own k-mesh, these sums have 0.23 states per eV and atom at the Fermi level.", "The resistivity times λ is 32.7 × 10⁻¹⁶ Ω m² along b, 38.5 along a and 56.4 along c, with a harmonic mean of 40.4."]}, "run_times": {"this_property": ["r²SCAN+rVV10 single point with band energies, 3 runs (10 atoms, 160 k-points): from 13 s (bands at 59 k-points) to 30 s (bands at 320 k-points) on 16 vCPUs (AMD EPYC), summing to 59 s.", "BoltzTraP2, band interpolation and Boltzmann transport, 2 runs (10 atoms, 4 bands): 3 s (59 irreducible k-points) and 4 s (128 irreducible k-points) on 4 vCPUs (AMD EPYC).", "Together these used 16 vCPU-minutes."]}}